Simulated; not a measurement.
{"formula": "CeO2", "space_group": "Fm-3m", "property": "a dopant's or impurity's charge states, levels and formation energy", "of": {"defect": "Si on O's site"}, "series": ["Guests on O's site in CeO2 (Fm-3m)", "Si on O's site in different crystals"], "results": {"r²SCAN": {"method": {"name": "r²SCAN supercell at one k-point, searched from several starting structures in PBEsol, corrected for its size, and set against HSE06's band edges, with the energies of the states that are stable or nearly so from a larger supercell of 117 atoms", "program": "VASP 6.6.1 for the supercells and the alignment of the band edges, and our DFT code for the host's permittivities, gap in HSE06 and competing phases, with our own scripts for the search, the relaxations and the size correction", "known_error": "As it's run here, against 16 measured levels of s and p elements on a site (12 in Si or Ge), this method was 0.09 eV off on average, or 7% of the gap (34% at worst), where guessing mid-gap is 31% off. That passed our mark. It gave no value for 2 more. The tests of the method as it's run here weren't blind: the calculation, and our rules for which values count, were refined after results on those cases had been seen, though nothing was fitted to them. Formation energies were checked only for 8 interstitial 3d metals in Si, and were 0.43 eV (16%) from measured ones on average, and mostly too low.", "formation_energies": "They are VASP's, all lowered by 0.39 eV, which is our DFT code's difference from it on single points at a charge of +6, each with its own elements. That is because VASP's PAW files here are lighter. The codes' difference can change with the guest's valence and bonds, so at another charge most of that shift may not apply."}, "values": {"host_band_gap_in_HSE06_eV": 3.63, "stable_charges": [6, 5], "further_charges_may_be_stable": true, "transition_levels": [{"charges": "+6/+5", "above_valence_band_eV": null, "below_conduction_band_eV": null}], "formation_energy_with_fermi_level_at_valence_band_top_eV": {"+6": -12.93, "+5": null}, "formation_energy_with_fermi_level_in_mid_gap_eV": -2.04, "growth_for_these_energies": {"favours_the_defect": "most", "chemical_potentials_from_elements_at_0_K_eV": {"Si": -2.89, "O": -3.28}, "in_equilibrium_with": ["solid Ce₂SiO₅ (structure by analogy)", "solid Ce₁₁O₂₀ from the Materials Project"]}}, "bader_charges": {"method": "Bader's partition of r²SCAN's density in our DFT code, on VASP's structures and spins, in units of e. They are usually much smaller than formal charges.", "by_the_cell's_charge": {"+6": {"guest": 3.3, "atom_that_it_replaces": -1.2, "nearest_neighbours": [{"element": "O", "count": 4, "mean_charge": -1.48, "in_the_perfect_crystal": -1.2}]}}}, "second_code": {"method": "Our DFT code repeated the stable states in r²SCAN as single points on VASP's structures and spins, with its own PAW files and its own energies of the elements. It then searched each for a lower electronic state, with the spin free and the atoms held. The structures, the band edges, any change in a larger supercell and any hydrogen-like estimate are taken from the first calculation, so those aren't checked.", "formation_energy_from_the_elements_in_mid_gap": {"dft_eV": -1.65, "difference_as_percent": -30.6}, "search_by_charge": {"+6": "It found no state more than 0.05 eV lower."}}}, "HSE06": {"method": {"name": "HSE06 supercell at one k-point, with the atoms relaxed from where r²SCAN left them after a search in PBEsol, and also from where the other hybrid did, and corrected for its size, with r²SCAN's changes of energy in a larger supercell of 117 atoms", "program": "Our DFT code, after the semilocal runs in VASP 6.6.1, with our own scripts for the search, the relaxations and the size correction", "known_error": "As it's run here, against 18 measured levels of s and p elements on a site (13 in Si or Ge), this method was 0.08 eV off on average, or 9% of the gap (36% at worst), and mostly too high, where guessing mid-gap is 32% off. That passed our mark. The tests of the method as it's run here weren't blind: the calculation, and our rules for which values count, were refined after results on those cases had been seen, though nothing was fitted to them."}, "values": {"host_band_gap_eV": 3.63, "stable_charges": null, "transition_levels": [{"charges": "+6/+5", "above_valence_band_eV": null, "below_conduction_band_eV": null}, {"charges": "+5/+4", "above_valence_band_eV": null, "below_conduction_band_eV": null}, {"charges": "+4/+3", "above_valence_band_eV": null, "below_conduction_band_eV": null}, {"charges": "+3/+2", "above_valence_band_eV": null, "below_conduction_band_eV": null}, {"charges": "+2/+1", "above_valence_band_eV": null, "below_conduction_band_eV": null}, {"charges": "+1/0", "above_valence_band_eV": null, "below_conduction_band_eV": null}]}}, "DD-RSH-CAM": {"method": {"name": "DD-RSH-CAM supercell at one k-point, with the atoms relaxed from where r²SCAN left them after a search in PBEsol, and corrected for its size, with r²SCAN's changes of energy in a larger supercell of 117 atoms", "program": "Our DFT code, after the semilocal runs in VASP 6.6.1, with our own scripts for the search, the relaxations and the size correction", "known_error": "As it's run here, against 16 measured levels of s and p elements on a site (13 in Si or Ge), this method was 0.10 eV off on average, or 10% of the gap (42% at worst), and mostly too high, where guessing mid-gap is 31% off. That passed our mark. It gave no value for 2 more. The tests of the method as it's run here weren't blind: the calculation, and our rules for which values count, were refined after results on those cases had been seen, though nothing was fitted to them."}, "values": {"host_band_gap_eV": 5.13, "stable_charges": null, "transition_levels": [{"charges": "+6/+3", "above_valence_band_eV": null, "below_conduction_band_eV": null}, {"charges": "+3/-2", "above_valence_band_eV": null, "below_conduction_band_eV": null}]}}}, "formation_energy_from_the_elements_in_mid_gap": {"about": "The guest comes from its element at 0 K, and any atom that it replaces returns to its own, so no compound limits their chemical potentials. The Fermi level is in the middle of HSE06's gap, and each method has its own lowest charge there. The elements have r²SCAN's structures and magnetic orders in each method, but for weak moments and moves worth under 0.05 eV, and any change that r²SCAN found in a larger supercell is added in each. Unless it's noted otherwise, the r²SCAN and rev-vdW-DF2 values are VASP's, shifted by our DFT code's difference from it on single points in r²SCAN. The HSE06 value comes from the same code and supercells as its levels, with no dispersion forces. The rev-vdW-DF2 value comes from single points in VASP on r²SCAN's structures and spins, at each charge within 0.5 eV of the lowest in r²SCAN. HSE06's and rev-vdW-DF2's formation energies haven't been checked against measurements. The shift of VASP's values is 0.39 eV downwards.", "r²SCAN": {"program": "VASP, shifted towards our DFT code", "charge": 6, "energy_eV": -1.65}, "HSE06": {"program": "our DFT code", "charge": 6, "energy_eV": -3.52, "by_charge_with_fermi_level_at_valence_band_top_eV": {"+6": -14.4}}, "rev-vdW-DF2": {"program": "VASP, shifted towards our DFT code", "charge": 6, "energy_eV": -0.3}, "agreement": {"on_the_sign": "they agree", "spread_eV": 3.22, "spread_as_percent_of_the_mean_size": 177}}, "explaining_quantities": {"about": "These are for the first supercell, and the charges that came out stable, except those whose energy is only an estimate. Each functional relaxes from the last one's structure, and stops once it's predicted to gain under 8 meV more (16 in r²SCAN, after its first step), so distances may be a few hundredths of an Å off its own minimum, or still the last one's. One k-point can split bonds that should be equal, by as much as 6% for a soft centre in a narrow gap, and so a splitting of that size doesn't show a real distortion. A guest's move off its site may be false too. Orbitals are Kohn–Sham ones at the supercell's one k-point, which misses the band edges, and count from that functional's own valence-band top with no correction for the cell's charge, so they aren't transition levels. The nearest atoms needn't all be bonded.", "host_band_edges_on_r²SCAN's_structure_with_the_mean_potentials_aligned": {"r²SCAN": {"valence_band_top_eV": 0.0, "conduction_band_bottom_eV": 2.16}, "HSE06": {"valence_band_top_eV": -0.56, "conduction_band_bottom_eV": 3.07}}, "host_static_permittivity_in_r²SCAN_principal_values": [28.2, 28.2, 28.2], "r²SCAN": {"moments_and_shares": "within VASP's atomic spheres", "nearest_atoms_of_the_replaced_atom_Å": {"Ce": [2.35, 2.35, 2.35, 2.35], "O": [2.72, 2.72, 2.72, 2.72, 2.72, 2.72]}, "by_charge": {"+6": {"nearest_atoms_Å": {"O": [1.65, 2.6, 2.63, 2.63], "Ce": [2.92, 2.94, 2.97]}, "guest_off_its_site_Å": 2.13, "largest_move_of_a_host_atom_Å": 0.94, "the_cell's_moment_μB": 0, "highest_filled_orbital": {"eV": -0.03, "percent_on_the_guest": 0}, "lowest_empty_orbital": {"eV": 2.15, "percent_on_the_guest": 0}}}}, "HSE06": {"moments_and_shares": "Hirshfeld's and Voronoi's, in our DFT code", "nearest_atoms_of_the_replaced_atom_Å": {"Ce": [2.35, 2.35, 2.35, 2.35], "O": [2.72, 2.72, 2.72, 2.72, 2.72, 2.72]}, "by_charge": {"+6": {"is_settled": false, "nearest_atoms_Å": {"O": [2.62, 2.65, 2.65], "Ce": [2.93, 2.95, 2.98]}, "guest_off_its_site_Å": 2.15, "largest_move_of_a_host_atom_Å": 0.92, "the_cell's_moment_μB": 0, "highest_filled_orbital": {"eV": -0.04, "percent_on_the_guest": 0}, "lowest_empty_orbital": {"eV": 3.74, "percent_on_the_guest": 0}}}}, "DD-RSH-CAM": {"moments_and_shares": "Hirshfeld's and Voronoi's, in our DFT code", "nearest_atoms_of_the_replaced_atom_Å": {"Ce": [2.35, 2.35, 2.35, 2.35], "O": [2.72, 2.72, 2.72, 2.72, 2.72, 2.72]}, "by_charge": {"+6": {"is_settled": false, "nearest_atoms_Å": {"O": [2.63, 2.65, 2.65], "Ce": [2.93, 2.94, 2.99]}, "guest_off_its_site_Å": 2.15, "largest_move_of_a_host_atom_Å": 0.93, "the_cell's_moment_μB": 0, "highest_filled_orbital": {"eV": -0.04, "percent_on_the_guest": 0}, "lowest_empty_orbital": {"eV": 5.23, "percent_on_the_guest": 0}}, "+3": {"is_settled": false, "nearest_atoms_Å": {"O": [1.67, 1.67, 1.67, 2.99, 3.04, 3.17], "Ce": [2.59, 2.78, 2.8, 2.82]}, "guest_off_its_site_Å": 0.43, "largest_move_of_a_host_atom_Å": 0.88, "the_cell's_moment_μB": 1, "moment_on_the_guest_μB": 0.0, "highest_filled_orbital": {"eV": 1.75, "percent_on_the_guest": 1}, "lowest_empty_orbital": {"eV": 5.22, "percent_on_the_guest": 0}}, "-2": {"is_settled": false, "nearest_atoms_Å": {"Ce": [2.55, 2.55, 2.56, 2.56], "O": [2.89, 2.89, 2.95, 2.95, 2.95, 2.95]}, "guest_off_its_site_Å": 0.0, "largest_move_of_a_host_atom_Å": 0.24, "the_cell's_moment_μB": 0, "highest_filled_orbital": {"eV": 3.19, "percent_on_the_guest": 39}, "lowest_empty_orbital": {"eV": 5.25, "percent_on_the_guest": 0}}}}}, "structure": {"host": {"relaxed_in": "r²SCAN", "relaxed_by": "our DFT code", "cell": {"a": 5.438}, "sites": [["Ce", "4a", 0, 0, 0], ["O", "8c", 0.25, 0.25, 0.25]], "starting_structure": "a measured one from the Crystallography Open Database"}, "defect_in_r²SCAN": {"supercell_vectors_Å": [[-2.719, 5.438, 8.156], [8.156, 5.438, 2.719], [-8.156, 5.438, -2.719]], "the_16_nearest_atoms_from_the_guest_by_charge_Å": {"+6": [["O", 0.95, 0.96, 0.95], ["O", 0.88, -0.98, -0.98], ["O", -0.99, -0.98, 0.87], ["O", -0.96, 0.9, -0.99], ["O", 1.52, -1.44, 1.54], ["O", -1.43, 1.58, 1.54], ["O", 1.56, 1.56, -1.43], ["Ce", -2.9, 0.31, 0.21], ["Ce", 0.26, 0.23, -2.92], ["Ce", 0.25, -2.95, 0.2], ["Ce", 0.1, 0.1, 2.98], ["Ce", 2.99, 0.11, 0.11], ["Ce", 0.13, 3.04, 0.06], ["O", -3.76, -1.2, -1.24], ["O", -1.21, -1.22, -3.84], ["O", -1.25, -3.91, -1.26]]}}}, "notes": {"on all the methods": ["Charges from +6 to −2 were calculated, in a supercell of 60 atoms whose images lie 10.2 Å apart. There, at one mean-value k-point, away from Γ, VASP relaxed 73 defect structures with PBEsol, and then, with r²SCAN, the best at each charge that the defect held. A relaxation stops, often at its first step in the second functional, once it is predicted to gain under 4 meV more in the first or 8 meV in the second (16 after its first step), and that gain is counted. One that runs out of steps may have up to 50 meV left. The size correction (after Kumagai and Oba) uses a static permittivity of 28. Of the structures in PBEsol, 36 began from random distortions, at charges of +6, +4 and −2, and eleven of these came to no usable end. Where PBEsol left other forms near the best there, the lowest few were relaxed in r²SCAN too. Last, two in PBEsol began from the best structure of a nearby charge. That stage found no clearly lower state that is counted.", "At a charge of +6 it has moved so far that it is really an interstitial beside a vacancy.", "Only the nearest neighbours are listed, so longer bonds may be left out.", "Every value leaves out spin–orbit coupling, which in r²SCAN narrows the host's gap by 0.07 eV (3%).", "The host was relaxed with its symmetry kept. On a coarser k-mesh that both codes took, VASP's gap with the supercell's PAW files differs from our DFT code's in HSE06 by −0.149 eV (−4.1%), and in DD-RSH-CAM by −0.248 eV (−4.8%). The conduction-band bottom is set by our DFT code's gap, so depths below it from VASP's cells would change by as much against VASP's own.", "DD-RSH-CAM's share of exact exchange comes from the electronic permittivity in r²SCAN, and wasn't made self-consistent. Fitted to the screening in the random-phase approximation on r²SCAN's bands, its inverse range is 1.46 Å⁻¹.", "The search can still miss a lower structure. In 91 settled defects of a random sample, twelve further random starting structures at each charge that they held lowered the least energy at some Fermi level by over 0.1 eV in 11, in r²SCAN's first supercell. The median of those falls was 0.4 eV (17% of the gap), and the largest 1.9 eV. Counting unstable charges too, 27 of 424 states fell by over 0.1 eV. This record's values include no such further random structures.", "To scale any error here, 0.1 eV is 2.8% of this crystal's gap in HSE06. The tests and other runs of ours that the methods' notes cite mostly used earlier builds of the programs."], "on r²SCAN": ["Aligned by the mean electrostatic potential, HSE06's valence-band top lies 0.56 eV below r²SCAN's, and its conduction-band bottom 0.91 eV above r²SCAN's, whose gap is 2.16 eV with the supercell's settings. Unless it is said below, a deep level stays put while those edges move, so its depth changes by that edge's shift.", "With r²SCAN, VASP also relaxed the states that are stable or nearly so in a larger supercell, of 117 atoms whose images lie 12.8 Å apart, and corrected them likewise. That changed their energies by −0.01 eV at +6, −0.02 eV at +4 and −0.01 eV at +3 with the electron trapped. The results include those changes, while the structures are the first cell's. Any other charge takes the change of the nearest one that was repeated without a trapped carrier. Counting from the valence-band top, the first cell alone gave (+6/+5) not settled; (+5/+4) not settled; (+4/+2) not settled; (+2/+1) not settled; (+1/0) not settled.", "The level (+6/+5) isn't settled: at a charge of +5, its electron might trap itself in so polar a crystal, and no distortion that would trap it was calculated. It isn't known whether the defect can turn negative.", "At a charge of +6, it has 4 O at 1.65 Å, where O had 4 Ce at 2.35 Å and 6 O at 2.72 Å (of which 4 Ce are now 2.92 to 4.61 Å away and 3 O are now 4.14 to 4.29 Å away), and lies 2.1 Å off the site, and 2 O atoms have moved 0.7 to 0.9 Å towards the defect's site.", "At a charge of +4 it or the atoms near it can rearrange, but the best such structure that was found misses being stable by 0.48 eV where it comes nearest: it has 3 O at 1.67 Å, where O had 4 Ce at 2.35 Å and 6 O at 2.72 Å (of which 4 Ce are now 2.57 to 2.86 Å away and 3 O are now 2.97 to 3.15 Å away), and lies 0.5 Å off the site, and 3 O atoms have moved 0.7 to 0.8 Å towards the defect's site.", "Much of the conduction-band bottom lies on Ce, whose 4f levels r²SCAN misplaces, so the defect's levels are less sure than usual. At a charge of +6 the correction for the cell's size is 2.4 eV. It takes the charge as a point, and hasn't been tested here at so high a charge, so what rests on that state is less sure than usual.", "These further numbers aren't settled. States at a charge of +3 and +2 aren't counted, since some of the charge is in a band. A state at a charge of −2 isn't counted, since this method can't put a further, loosely held electron on the same footing as the trapped first one. If they are counted, then by r²SCAN's own states, at +6, +5, +4, +3, +2 and −2, without the trapped one, the metastable (+5/+4) lies 1.59 eV above the valence-band top, the metastable (+3/+2) lies 0.14 eV below the conduction-band bottom, (+6/−2) lies 0.12 eV below the conduction-band bottom and (+6/+5) lies 2.02 eV inside the conduction band. A carrier in a wide orbital is counted from its band edge there, and moves with it from r²SCAN to HSE06. The energy of so spread an electron depends on the cell. At its one k-point, the perfect crystal's lowest empty level lies 0.05 eV above the conduction-band bottom. The distortion that traps the electron costs 0.58 eV, so that its light would peak at 2.38 eV.", "Whether a charge more negative than +5 is stable isn't known, since that turns on an energy that this method can't give.", "These numbers aren't settled, and are only for information. With the Fermi level at the valence-band top, the formation energy came out at −9.55 eV or less at a charge of +5, −6.17 eV or less at +4, −2.73 eV at +3, 0.65 eV or less at +2, 4.10 eV or less at +1 and 7.67 eV or less at 0. A bound isn't a run's energy, but that of the next charge with a weakly bound carrier added.", "O₂ is taken as no richer than at 1000 K and 1 bar, and all else is at 0 K. With the Fermi level less than 2.15 eV above the valence-band top its energy is below zero, so it would form until it had pushed the Fermi level back.", "The size correction reaches 2.4 eV in the first supercell, so the energy at a charge of +6 is less sure. HSE06 often makes so wide a gap too narrow, by a few tenths of an eV or, in the widest, by over 2 eV, so levels may lie further from one edge or both than is given, and one just inside the true gap may be missed. The edges' error also passes into the formation energies of charged states, and of those with a shallow or localised carrier.", "The chemical potentials rest on energies at 0 K in r²SCAN, by our DFT code, of the elements, the host and any competing phases, each relaxed within its symmetry and searched for lower magnetic states in small cells. Those phases were picked from lists of known and predicted crystals by earlier calculations and learned potentials' estimates, so one may have been missed. Unmeasured cells that seem to be only the host with a little of the guest weren't counted.", "The potentials depend on a compound of which our lists have no measured structure. If it isn't really so stable, the defect would usually cost less."], "on HSE06": ["Our DFT code then relaxed the perfect cell and six of the defect's structures in HSE06, on the same lattice. The perfect cell's atoms hardly moved. The valence-band top is the perfect cell's highest level, moved by HSE06's step from its k-point to the true top, and the gap of 3.6 eV is HSE06's by our DFT code.", "At each structure's end our DFT code searched for a lower electronic state, with the net spin free. The atoms were held in that search, so it can miss a state that is lower only once they have moved. At a charge of −2 the state that counts is that search's, with opposed moments and no net spin, and lies 0.22 eV below the state with no net spin from which the search began, which is part of its gain on relaxing.", "At a charge of −2 the defect was also relaxed from the structure and spin that it has in DD-RSH-CAM, which gave no clearly lower state that it holds tightly.", "With r²SCAN, VASP also relaxed the states that are stable or nearly so in a larger supercell, of 117 atoms whose images lie 12.8 Å apart, and corrected them likewise. That changed their energies by −0.01 eV at +6, −0.02 eV at +4 and −0.01 eV at +3. HSE06 wasn't run in that cell, and its energies at those charges are given the same changes. Any other charge takes the change of the nearest one that was repeated without a trapped carrier. Where its own electron is spread and not trapped, that state takes the change of the one without it.", "As the Fermi level rises through the gap, the defect's charge seems to go from +6 to +5, then +4, then +3, then +2, then +1, then 0. (+6/+5) isn't settled: at a charge of +5, its electron might trap itself in so polar a crystal, and no distortion that would trap it was calculated. (+5/+4) isn't settled: at a charge of +5, its electron might trap itself in so polar a crystal, and no distortion that would trap it was calculated. (+4/+3) isn't settled: at a charge of +4, a further electron may well be held like the one before it, but this method can't show by how much. (+3/+2) isn't settled: at a charge of +3, a further electron may well be held like the one before it, but this method can't show by how much. (+2/+1) isn't settled: at a charge of +2, a further electron may well be held like the one before it, but this method can't show by how much. (+1/0) isn't settled: at a charge of +1, a further electron may well be held like the one before it, but this method can't show by how much. It isn't known whether the defect can turn negative.", "Counting from the valence-band top, the study from r²SCAN's energies, in the same gap, has (+6/+5) not settled; (+5/+4) not settled; (+4/+2) not settled; (+2/+1) not settled; (+1/0) not settled. Not all of that study's levels are settled.", "The defect's own relaxation in HSE06 gained 0.08 eV at +6, 0.07 eV at +5, 0.09 eV at +4, 0.14 eV at +3 and 0.50 eV at −2.", "Much of the conduction-band bottom lies on Ce, whose 4f levels r²SCAN misplaces, so the defect's levels are less sure than usual. At a charge of +6 the correction for the cell's size is 1.6 eV. It takes the charge as a point, and hasn't been tested here at so high a charge, so what rests on that state is less sure than usual.", "These further numbers aren't settled. By HSE06's own states, at +6, +5, +4, +3 and −2, the metastable (+5/+4) lies 1.80 eV above the valence-band top, the metastable (+4/+3) lies 0.86 eV below the conduction-band bottom, (+6/+3) lies 0.01 eV below the conduction-band bottom and (+6/+5) lies 2.65 eV inside the conduction band. A level so far inside a band says little of the defect, since one of its two states is then far from the lowest at its charge.", "HSE06 often makes so wide a gap too narrow, by a few tenths of an eV or, in the widest, by over 2 eV, so levels may lie further from one edge or both than is given, and one just inside the true gap may be missed."], "on DD-RSH-CAM": ["Our DFT code then relaxed the perfect cell and five of the defect's structures in DD-RSH-CAM, on the same lattice. The perfect cell's atoms hardly moved. The valence-band top is the perfect cell's highest level, moved by DD-RSH-CAM's step from its k-point to the true top, and the gap of 5.1 eV is DD-RSH-CAM's by our DFT code. DD-RSH-CAM's share of exact exchange falls from 100% at short range to 15% at long range, which is the inverse of the crystal's electronic permittivity, and is half way between at 0.3 Å. Where a band edge is made of f levels, DD-RSH-CAM's gap can be far too wide. In our tests of CeO₂ and ThO₂, whose f shells are empty, it is 5.0 and 7.3 eV, where HSE06 gives 3.6 and 6.1.", "At each structure's end our DFT code searched for a lower electronic state, with the net spin free. The atoms were held in that search, so it can miss a state that is lower only once they have moved. For the states that count it found none more than 0.03 eV lower.", "With r²SCAN, VASP also relaxed the states that are stable or nearly so in a larger supercell, of 117 atoms whose images lie 12.8 Å apart, and corrected them likewise. That changed their energies by −0.01 eV at +6, −0.02 eV at +4 and −0.01 eV at +3. DD-RSH-CAM wasn't run in that cell, and its energies at those charges are given the same changes. Any other charge takes the change of the nearest one that was repeated without a trapped carrier. Where its own electron is spread and not trapped, that state takes the change of the one without it.", "As the Fermi level rises through the gap, the defect's charge seems to go from +6 to +3, then −2. (+6/+3) isn't settled: at a charge of +5, its electron might trap itself in so polar a crystal, and no distortion that would trap it was calculated. Whatever that state's energy, the charges +6 and +4 cross 4.64 eV above the valence-band top and 0.50 eV below the conduction-band bottom. The charge of +3 may not be stable at all, since the state at a charge of +5 may lie lower. (+3/−2) isn't settled: at a charge of +2, a further electron may well be held like the one before it, but this method can't show by how much. The charge of +3 may not be stable at all, since the state at a charge of −1 may lie lower. The charge of −2 may not be stable at all, since the state at a charge of 0 may lie lower.", "Counting from the valence-band top, the study from r²SCAN's energies, in HSE06's gap of 3.6 eV, has (+6/+5) not settled; (+5/+4) not settled; (+4/+2) not settled; (+2/+1) not settled; (+1/0) not settled. Not all of that study's levels are settled.", "At a charge of −2, it has 4 Ce at 2.55 Å and 6 O at 2.89 to 2.95 Å, where O had 4 Ce at 2.35 Å and 6 O at 2.72 Å. At a charge of +3, with one unpaired electron and 98% of the atoms' spin on one Ce, it has 3 O at 1.67 Å, where O had 4 Ce at 2.35 Å and 6 O at 2.72 Å (of which 4 Ce are now 2.59 to 2.82 Å away and 3 O are now 2.99 to 3.17 Å away), and lies 0.4 Å off the site, and 3 O atoms have moved 0.8 to 0.9 Å towards the defect's site.", "The defect's own relaxation in DD-RSH-CAM gained 0.21 eV at +6, 0.19 eV at +5, 0.19 eV at +4, 0.30 eV at +3 and 0.87 eV at −2.", "Much of the conduction-band bottom lies on Ce, whose 4f levels r²SCAN misplaces, so the defect's levels are less sure than usual. At a charge of +6 the correction for the cell's size is 1.6 eV. It takes the charge as a point, and hasn't been tested here at so high a charge, so what rests on that state is less sure than usual.", "These further numbers aren't settled. By DD-RSH-CAM's own states, at +6, +5, +4, +3 and −2, (+6/+3) lies 1.00 eV below the conduction-band bottom, (+3/−2) lies 0.45 eV below the conduction-band bottom and (+6/+5) lies 1.83 eV inside the conduction band."]}, "run_times": ["HSE06 single point, with a search for lower states, in our DFT code (60 atoms): 368 s on 8 vCPUs (AMD EPYC).", "HSE06 relaxation, with a search for lower states, in our DFT code, 7 runs (60 atoms): 157 to 5,936 s each on 8 vCPUs (AMD EPYC, Intel Xeon).", "HSE06 band edges of the host in our DFT code (3 atoms): 9 s on 16 vCPUs (AMD EPYC).", "DD-RSH-CAM single point, with a search for lower states, in our DFT code (60 atoms): 804 s on 8 vCPUs (AMD EPYC).", "DD-RSH-CAM relaxation, with a search for lower states, in our DFT code, 6 runs (60 atoms): 226 to 14,359 s each on 8 vCPUs (AMD EPYC, Intel Xeon).", "DD-RSH-CAM band edges of the host in our DFT code (3 atoms): 10 s on 16 vCPUs (AMD EPYC).", "HSE06 single point of a reference in our DFT code, 2 runs (2 atoms): 10 to 11 s each on 8 vCPUs (AMD EPYC).", "r²SCAN single point, with a search for lower states, in our DFT code, 3 runs (60 atoms): 41 to 210 s each on 8 vCPUs (AMD EPYC, Intel Xeon).", "r²SCAN single point of a reference in our DFT code, 2 runs (2 atoms): 3 to 9 s each on 8 vCPUs (AMD EPYC)."]}